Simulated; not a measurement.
{"formula": "AlVO4", "space_group": "P-1", "property": "refractive index and optical absorption", "method": {"name": "r²SCAN by independent particles, moved to HSE06's gap, without excitons, local fields, phonons or spin–orbit coupling", "program": "dft", "known_error": "In our tests on 54 crystals with direct gaps over 1.2 eV, it missed the refractive index measured below the gap by 3% on average, while Abbe numbers were about a quarter too high, and absorption near the edge was often only half the measured."}, "notes": ["The onsets share the error of HSE06's gap. In our tests on 35 oxides of early transition metals to which it gave over 4 eV, HSE06's gap was always wider than the measured one, mostly an edge of absorption, by 1.0 eV on average.", "Coordinates of k are in the reciprocal axes of the conventional cell.", "The remaining notes are on the crystal's structure and ground state.", "In our tests on thirteen oxides of pentavalent V, the gap in r²SCAN was from 13% narrower than the measured one to 30% wider, and more often wider."], "values": {"refractive_index_at_long_wavelengths": 1.98, "electronic_permittivity": 3.92, "refractive_index_at_589_nm": 2.04, "refractive_index_at_589_nm_by_polarisation": {"at 31° from a": 1.99, "at 45° from b": 2.03, "another way at 45° from b": 2.08}, "birefringence_at_long_wavelengths": 0.081, "birefringence_at_589_nm": 0.088, "abbe_number": 25, "onset_of_direct_absorption_at_1_per_μm_eV": 4.82, "onset_above_band_gap_eV": 0.1, "onset_of_direct_absorption_at_10_per_μm_eV": 4.99, "direct_absorption_at_589_nm_per_μm": 0, "efficiency_of_an_ideal_solar_cell_0.5_μm_thick_by_direct_absorption_percent": 0.0}, "structure": {"cell": {"a": 6.523, "b": 7.744, "c": 9.119, "alpha": 96.2, "beta": 107.21, "gamma": 101.43}, "sites": [["Al", "2i", 0.0372, 0.1926, 0.4924], ["Al", "2i", 0.251, 0.8004, 0.0918], ["Al", "2i", 0.4609, 0.383, 0.7102], ["V", "2i", 0.0029, 0.4963, 0.7553], ["V", "2i", 0.196, 0.1003, 0.8439], ["V", "2i", 0.4832, 0.1997, 0.3751], ["O", "2i", 0.0425, 0.2006, 0.9255], ["O", "2i", 0.0493, 0.0233, 0.6427], ["O", "2i", 0.0493, 0.349, 0.3521], ["O", "2i", 0.1553, 0.3685, 0.6741], ["O", "2i", 0.1594, 0.5977, 0.9319], ["O", "2i", 0.2486, 0.6354, 0.2365], ["O", "2i", 0.2528, 0.7971, 0.5326], ["O", "2i", 0.2578, 0.9351, 0.9343], ["O", "2i", 0.3546, 0.2267, 0.5239], ["O", "2i", 0.3583, 0.0093, 0.2461], ["O", "2i", 0.4563, 0.2428, 0.8612], ["O", "2i", 0.4778, 0.3818, 0.2851]], "relaxed_in": "r²SCAN", "starting_structure": "a calculated one from the Materials Project"}, "ground_state": {"method": "r²SCAN", "program": "dft", "energy_above_hull_meV_per_atom": 0, "magnetic_order": "none"}, "notes_on_the_results": {"notes": ["Every transition is moved up by 1.23 eV, which makes the least direct gap 4.75 eV, as in HSE06. The band gap in HSE06 is 4.72 eV, and without phonons nothing is absorbed between the two.", "The transition across r²SCAN's least direct gap, at a point near k = (0.29, −0.55, 0.18), is forbidden or nearly so: its Kane energy 2|p|²/m is under 0.01 eV. The first transition at that point whose mean Kane energy is 1 eV or more lies 1.52 eV higher.", "Some polarisation reaches 1 per μm at 4.78 eV, and at 4.86 eV all of them do, a spread of 0.08 eV.", "Up to 12 eV, the mean ε₂, smoothed, has peaks of 4.8 at 5.7 eV, 5.1 at 7.1 eV and 4.8 at 8.7 eV."]}, "run_times": {"this_property": ["HSE06 single point with band energies (36 atoms, 12 k-points, bands at 4 k-points): 1.8 min on 16 vCPUs (AMD EPYC).", "r²SCAN single point with independent-particle optics, 2 runs (36 atoms, 45 k-points): 20 s (1 k-point for the optics, 88 empty bands) and 4.7 min (127 empty bands) on 16 vCPUs (AMD EPYC).", "Together these used 1.8 vCPU-hours."]}}